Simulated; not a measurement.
{"formula": "Mg3MnCo2", "space_group": "Fd-3m", "property": "magnetic ground state among collinear orders", "method": {"name": "r²SCAN", "program": "dft", "known_error": "On metals of V to Ni other than oxides and halides in our tests, it told rightly whether a magnet has a net moment or is an antiferromagnet in 82 of 96, made strong magnets' net moments 14% too large on average, and gave moments to 13 of 22 that have no magnetic order. Its competing phases and elements may have used any of our builds. Put on one zero, their energies agreed within 0.13 meV per atom in nine of ten, but about one magnetic run in fifty ended in another state."}, "notes": ["The moments are spins alone, and a site's is that within a sphere whose radius is about 0.4 of its atom's shortest bond.", "r²SCAN puts the magnetic metals Cr, Fe and Co too low in energy beside many of their compounds, so one that has been made can seem unstable, most of all where that element is among its competing phases.", "Plain r²SCAN's moments in the antiferromagnetic metals that we tested were about right where the measured ones are large, but 1 to 2 μB too high where those are about 2 μB or less. Plain r²SCAN also gives moments, small or large, to many metals that have no magnetic order."], "caution": "Some of these results are doubtful; see the notes after them.", "values": {"magnetic_order": "antiferromagnetic", "kind_of_order_is_decided_in_this_method": false, "net_moment_μB_per_formula_unit": 0.0, "site_moments_μB": {"Mg": [0.05, -0.05, 0.0], "Mn": [3.22, -3.22], "Co": [1.48, -1.48]}, "list_of_orders": [{"order": "the ground state's order (spins opposed in none of the Co–Co pairs at 2.45 Å, half of the Co–Mn pairs at 2.47 Å and 2/3 of the Mn–Mn pairs at 4.12 Å)", "energy_meV_per_magnetic_atom": -13.5}, {"order": "spins opposed in none of the Co–Co pairs at 2.45 Å, half of the Co–Mn pairs at 2.47 Å and half of the Mn–Mn pairs at 4.12 Å", "energy_meV_per_magnetic_atom": -3.3}, {"order": "parallel spins", "energy_meV_per_magnetic_atom": 0}]}, "structure": {"origin_choice": 2, "cell": {"a": 11.522}, "sites": [["Mg", "48f", 0.4266, 0.125, 0.125], ["Mn", "16c", 0, 0, 0], ["Co", "32e", 0.2016, 0.2016, 0.2016]], "relaxed_in": "r²SCAN", "starting_structure": "a guess, made by putting other elements into another crystal's structure, and relaxing or resizing it with learned potentials"}, "ground_state": {"method": "r²SCAN", "program": "dft", "energy_above_hull_meV_per_atom": 102}, "notes_on_the_results": {"notes": ["By their coarse meshes of k-points, the list's energies can be several meV off.", "The magnetic order is undecided, since the lowest states are too close to rank with confidence. One of them has a net moment of 1.6 μB per formula unit, and the values are for another. Spins are opposed in half of the Co–Mn pairs at 2.45 Å and in none of the Co–Co pairs at 2.49 Å.", "This is the lowest state found from 31 collinear starts. The list's distances and energies, per Mn or Co atom, are from rougher runs with fewer k-points, on the structure relaxed from parallel spins. With the two compared states relaxed and with the full k-points, this state lies 38 meV per Mn or Co atom below parallel spins. The list leaves out further states, from +2.2 up.", "By our own fit to the orders' energies, the couplings compete. So a non-collinear order, which this search leaves out, may be lower.", "In its magnetic order, a distortion shifts atoms by up to 0.09 Å, which is averaged out in the structure that is given."]}}